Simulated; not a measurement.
{"subject": "Segregation of Mg in place of Si to the (112)[1-10] symmetric tilt boundary of WSi2 (C11b)", "series": ["Guests in place of Si at the (112)[1-10] symmetric tilt boundary of WSi2 (C11b), in which the guest changes", "Mg in place of Si at the grain boundaries of WSi2 (C11b), in which the boundary changes"], "method": "Plane-wave PAW r²SCAN, at a cutoff of 330 eV, with no spin–orbit coupling, zero-point energy or entropy. The periodic cell has 168 sites and one guest for every 0.82 nm² of the boundary, 9.1 Å from its images. Its size is fixed, and its second boundary, whose atoms are held, is 14.1 Å away. The learned potential PET-MAD proposed forms at the boundary from 36 starts. r²SCAN relaxed 4 of those forms, mostly the likeliest to be lowest. The perfect crystal, in a cell of 81 sites, was searched likewise. Throughout, the perfect crystal included, the guest replaces one Si atom. It may prefer another sort of site, which isn't compared here. A guest beside a vacancy wasn't tried, and a large one may lie lower there. Relaxations ran to 0.015 eV/Å, looser than the program's default, on 5 k-points with a Gaussian smearing of 0.25 eV. Each energy is a single point on 24 k-points, at a smearing of 0.15 eV, with a search for lower electronic states, extrapolated to no smearing. In those the program solves a few k-points and interpolates to the rest, which isn't its default, and the search's trials take a coarser mesh. The other cells' meshes are about as dense. The other methods are such single points on r²SCAN's lowest structures, scaled to their own volume of WSi2: PBEsol (330 eV, lengths × 0.9988) and RPBE (330 eV, lengths × 1.011). Neighbours are an element's atoms up to 1.25 times as far as its nearest. A segregation energy is a form's energy less that of the guest's lowest form in the perfect crystal, so a negative one means that the boundary binds it. Whether the guest would dissolve or precipitate isn't tested.", "known_errors": "In our tests on 6 cases in conducting compounds, twice the area moved the lowest segregation energy by 0.03 eV on average (3% of the mean size, and at most 0.05 eV), and the change in the work of separation by 0.02 eV on average (2% of the mean size, and at most 0.03 eV). Harder searches on other potentials found a form over 0.05 eV lower, in the bulk or at the boundary, in 1 of 20 random cases, and on the faces in 1 of 20. The wider cells were of NiAl, RuAl and TiN, the searches were in those, ZrN and TaN, and neither had a silicide or an antisite. In MoSi2 and WSi2 a defect's energy can converge slowly with the cell's size. So a weak binding's sign may differ at a lower coverage. For Si sites at this twin the two cells' errors mostly cancel, so the perfect crystal's usual cell is kept. ", "lab_check": "Too few measurements could be compared to pass or fail our segregation energies in conducting compounds. Against the only one, a loosely measured free energy in NiAl, r²SCAN bound the guest too strongly, by 438% of the measured size.", "clean_boundary": {"method": "r²SCAN", "crystal": "C11b", "disorientation_deg": 60.27, "energy_J_m2": 1.663, "excess_volume_A": 0.39, "work_of_separation_J_m2": 3.43, "roomiest_hole_radius_A": 2.3, "roomiest_hole_radius_in_the_bulk_A": 1.74, "repeat_in_coincidence_cells": 1, "found_by": "A search of 8,055 trials on interatomic potentials, ranked by the learned PET-MAD, varied the grains' slide, the boundary's number of atoms and its repeat, at the crystal's composition. r²SCAN relaxed the lowest candidates, and this is the lowest of those that ended soundly, or the simplest that ties with it. Another form lies within 3% of its energy."}, "in_the_perfect_crystal": [{"form": "in place of Si", "r²SCAN": {"site_without_the_guest": {"neighbours": "9 Si at a mean 2.88 Å and 5 W at a mean 2.61 Å", "Voronoi_volume_A3": 13.4}, "guest_to_neighbours_A": {"Si": [2.58, 2.62, 2.62, 2.62, 2.62, 3.17, 3.17, 3.17, 3.17], "W": [2.66, 2.71, 2.71, 2.71, 2.71]}, "guest_Voronoi_volume_A3": 13.9, "largest_move_of_the_host_A": 0.08, "guest_Bader_charge_e": 1.58}}], "at_the_boundary": [{"form": "in place of Si, on the plane", "such_places_per_nm2": 9.75, "r²SCAN": {"site_without_the_guest": {"neighbours": "4 Si at a mean 2.47 Å and 4 W at a mean 2.62 Å", "Voronoi_volume_A3": 14.0}, "guest_off_that_site_A": 1.43, "guest_to_neighbours_A": {"Si": [2.49, 2.66, 2.66, 2.66, 2.66], "W": [2.71, 2.71, 3.13, 3.13]}, "guest_Voronoi_volume_A3": 16.9, "largest_move_of_the_host_A": 1.96, "guest_Bader_charge_e": 1.59}}, {"form": "in place of Si, 2.8 Å from the plane", "such_places_per_nm2": 9.75, "r²SCAN": {"site_without_the_guest": {"neighbours": "5 W at a mean 2.64 Å and 9 Si at a mean 2.86 Å", "Voronoi_volume_A3": 13.7}, "guest_to_neighbours_A": {"Si": [2.59, 2.64, 2.64, 2.69, 2.7, 2.89, 2.89], "W": [2.69, 2.71, 2.71, 2.78, 2.82]}, "guest_Voronoi_volume_A3": 14.2, "largest_move_of_the_host_A": 0.11, "guest_Bader_charge_e": 1.59, "segregation_energy_eV": -0.3}}, {"form": "in place of Si, 1.3 Å from the plane (the roomiest site)", "such_places_per_nm2": 9.75, "r²SCAN": {"site_without_the_guest": {"neighbours": "5 W at a mean 2.66 Å and 5 Si at a mean 2.65 Å", "Voronoi_volume_A3": 14.6}, "guest_to_neighbours_A": {"Si": [2.6, 2.64, 2.64, 2.66, 2.71], "W": [2.71, 2.72, 2.76, 2.76, 2.88]}, "guest_Voronoi_volume_A3": 15.4, "largest_move_of_the_host_A": 0.12, "guest_Bader_charge_e": 1.57, "segregation_energy_eV": -0.23}}, {"form": "in place of Si, 3.6 Å from the plane (the tightest site)", "such_places_per_nm2": 9.75, "r²SCAN": {"site_without_the_guest": {"neighbours": "5 Si at a mean 2.57 Å and 5 W at a mean 2.60 Å", "Voronoi_volume_A3": 13.0}, "guest_to_neighbours_A": {"Si": [2.46, 2.54, 2.55, 2.64, 2.64, 3.06, 3.06], "W": [2.61, 2.68, 2.7, 2.7, 2.75]}, "guest_Voronoi_volume_A3": 13.5, "largest_move_of_the_host_A": 0.09, "guest_Bader_charge_e": 1.58, "segregation_energy_eV": 0.04}}], "cohesion": {"method": "The cell is parted at the weakest cut that was found for the clean boundary (others may be as weak) by 13 Å of vacuum, with a dipole correction, and relaxed. The change in the work of separation is the guest's energy on the faces less that in its lowest form at the boundary (Rice and Wang's measure), so a positive one strengthens it and a negative one embrittles it. This is ideal brittle parting, with no plasticity, and it matters only as far as the guest gathers there. r²SCAN relaxed 4 of the potential's forms on the faces.", "lab_check": "Too few measurements could be compared to pass or fail our changes to cohesion in conducting compounds. r²SCAN had the right sign for 0 of 2 guests that mechanical tests find to strengthen NiAl's boundaries, or for 2 of 2 with the guest left where the cut finds it. No other compound was checked.", "with_the_guest_in_its_lowest_form_on_or_just_under_either_face": {"form": "0.8 Å beyond the outermost plane of a face that ends in Si, with one Si site left empty on the other face", "r²SCAN": {"site_without_the_guest": {"neighbours": "1 Si at a mean 2.33 Å and 3 W at a mean 2.60 Å"}, "guest_to_neighbours_A": {"W": [2.73, 2.86], "Si": [2.79, 2.96, 2.96, 3.36, 3.36]}, "largest_move_of_the_host_A": 0.19, "guest_Bader_charge_e": 1.42, "change_in_work_function_eV": -0.73, "segregation_energy_eV": -0.67}, "change_in_work_of_separation_eV_per_guest": {"r²SCAN": -0.13, "PBEsol": -0.33, "RPBE": -0.08}, "at_this_coverage": {"r²SCAN": {"J_m2": -0.03, "percent_of_the_clean_work": -0.7}}, "agreement": "The methods agree on the sign. In r²SCAN, PBEsol and RPBE it lowers the work of separation of the boundary. They span 0.25 eV, or 76% of the largest."}, "with_the_guest_left_where_that_cut_finds_it": "the same form"}, "structure": {"about": "The lowest form at the boundary, relaxed in r²SCAN, in Å, from the guest outwards. The boundary is normal to z.", "cell": [[9.084, 0.0, 0.0], [4.542, 9.029, 0.0], [0.0, 0.0, 28.266]], "atoms": "Mg 0.00 0.00 0.00; Si 0.00 -2.49 0.00; Si -2.24 0.34 -1.39; Si -2.24 0.34 1.39; Si 2.24 0.34 1.39; Si 2.24 0.34 -1.39; W 0.00 1.49 -2.27; W 0.00 1.49 2.27; W 2.42 -1.98 0.00; W -2.42 -1.98 0.00; W -2.25 2.58 0.00; W 2.25 2.58 0.00; Si 0.00 -0.81 -3.36; Si 0.00 -0.82 3.36; Si 0.00 3.62 -1.12; Si 0.00 3.62 1.12; W 0.00 -3.17 -2.26; W 0.00 -3.17 2.26; Si -2.25 -1.95 -2.74; Si 2.25 -1.95 -2.74; Si -2.25 -1.95 2.74; Si 2.25 -1.95 2.74; Si -2.27 2.56 -2.77; Si -2.27 2.56 2.77; Si 2.27 2.56 -2.77; Si 2.27 2.56 2.77; W -2.27 0.29 -4.11; W -2.27 0.29 4.11; W 2.28 0.29 -4.11; W 2.28 0.29 4.11; Si -4.54 -0.88 1.14; Si -4.54 -0.88 -1.14; Si -2.31 -4.17 -1.37; Si 2.31 -4.17 -1.37; Si -2.31 -4.17 1.37; Si 2.31 -4.17 1.37; Si 0.00 1.40 -4.78; Si 0.00 1.40 4.78; Si 0.00 3.66 -3.57; Si 0.00 3.66 3.57; W 4.54 1.41 -2.24; W 4.54 1.41 2.24; Si 0.00 -3.09 -4.81; Si 0.00 -3.09 4.82; Si -4.54 -0.86 -3.57; Si -4.54 -0.86 3.57; Si 4.54 3.59 -1.13; Si 4.54 3.59 1.13; W -4.54 -3.10 -2.22; W -4.54 -3.10 2.22; W 0.00 -0.84 -6.09; W 0.00 -0.84 6.09; Si -2.27 -1.95 -5.41; Si -2.27 -1.95 5.41; Si 2.27 -1.95 -5.41; Si 2.27 -1.95 5.41; W -2.27 -4.22 -4.12; W 2.27 -4.22 -4.12; W -2.27 -4.22 4.12; W 2.27 -4.22 4.12; Si -2.27 2.55 -5.42; Si -2.27 2.55 5.42; Si 2.27 2.55 -5.42; Si 2.27 2.55 5.42; Si 4.54 1.41 -4.77; Si 4.54 1.41 4.77; Si 4.54 3.67 -3.55; Si 4.54 3.67 3.55; Si -2.27 0.27 -6.72; Si -2.27 0.27 6.72; Si 2.27 0.27 -6.72; Si 2.27 0.27 6.72; W 0.00 3.67 -6.12; W 0.00 3.67 6.12; Si -4.54 -3.10 -4.77; Si -4.54 -3.10 4.77; Si 0.00 1.41 -7.41; Si 0.00 1.41 7.41; W -4.54 -0.85 -6.12; W -4.54 -0.85 6.12; Si 0.00 -3.10 -7.42; Si 0.00 -3.10 7.42; Si -2.27 -4.23 -6.72; Si -2.27 -4.23 6.72; Si 2.27 -4.23 -6.72; Si 2.27 -4.23 6.72; W 4.54 3.67 -6.12; W 4.54 3.67 6.12; W -2.27 -1.98 -8.03; W -2.27 -1.98 8.03; W 2.27 -1.98 -8.03; W 2.27 -1.98 8.03; W -2.27 2.54 -8.03; W -2.27 2.54 8.03; W 2.27 2.54 -8.03; W 2.27 2.54 8.03; Si 0.00 -0.86 8.70; Si 0.00 -0.86 -8.70; Si 4.54 1.41 -7.42; Si 4.54 1.41 7.42; Si -4.54 -3.10 -7.42; Si -4.54 -3.10 7.42; Si 0.00 3.65 -8.71; Si 0.00 3.65 8.71; Si -2.27 0.28 -9.38; Si -2.27 0.28 9.38; Si 2.27 0.28 -9.38; Si 2.27 0.28 9.38; Si -4.54 -0.86 -8.71; Si -4.54 -0.86 8.71; W 0.00 1.40 10.04; W 0.00 1.40 -10.04; Si 4.54 3.65 -8.71; Si 4.54 3.65 8.71; W 0.00 -3.12 -10.04; W 0.00 -3.12 10.04; Si -2.27 -4.24 -9.38; Si -2.27 -4.24 9.38; Si 2.27 -4.24 -9.38; Si 2.27 -4.24 9.38; Si -2.27 -1.98 -10.58; Si -2.27 -1.98 10.58; Si 2.27 -1.98 -10.58; Si 2.27 -1.98 10.58; W 4.54 1.40 -10.04; W 4.54 1.40 10.04; Si -2.27 2.53 -10.58; Si -2.27 2.53 10.58; Si 2.27 2.53 -10.58; Si 2.27 2.53 10.58; Si 0.00 -0.87 11.37; Si 0.00 -0.87 -11.37; W -4.54 -3.12 -10.04; W -4.54 -3.12 10.04; Si 0.00 3.65 11.37; Si 0.00 3.65 -11.37; W -2.27 0.27 -11.92; W -2.27 0.27 11.92; W 2.27 0.27 -11.92; W 2.27 0.27 11.92; Si -4.54 -0.87 11.37; Si -4.54 -0.87 -11.37; Si 4.54 3.65 11.37; Si 4.54 3.65 -11.37; Si 0.00 1.31 -12.79; Si 0.00 1.31 12.79; W -2.27 -4.25 -11.92; W -2.27 -4.25 11.92; W 2.27 -4.25 -11.92; W 2.27 -4.25 11.92; Si 0.00 -3.21 -12.79; Si 0.00 -3.21 12.79; Si -2.27 -1.93 -13.01; Si -2.27 -1.93 13.01; Si 2.27 -1.93 -13.01; Si 2.27 -1.93 13.01; Si -2.27 2.58 -13.01; Si 2.27 2.58 -13.01; Si -2.27 2.58 13.01; Si 2.27 2.58 13.01; Si 4.54 1.31 -12.79; Si 4.54 1.31 12.79; Si -4.54 -3.21 -12.79; Si -4.54 -3.21 12.79; W 0.00 -0.91 -14.13; W 0.00 3.61 -14.13; W -4.54 -0.91 -14.13; W 4.54 3.61 -14.13"}, "run_times": ["relaxations with the learned potential PET-MAD, which propose the guest's sites, 3 runs (81 to 168 atoms): 58 to 259 s each on 16 vCPUs (AMD EPYC).", "r²SCAN relaxation, 16 runs (81 to 168 atoms): 54 to 1,077 s each on 8 vCPUs (AMD EPYC, Intel Xeon, Intel Xeon 6975P-C).", "r²SCAN single point, with a search for lower electronic states, in the DFT code, 2 runs (81 atoms): 211 to 256 s each on 8 vCPUs (AMD EPYC).", "PBEsol stresses of the perfect crystal, for its lattice, in the DFT code (3 atoms): 22 s on 16 vCPUs (AMD EPYC).", "PBEsol single point, with a search for lower electronic states, in the DFT code, 2 runs (81 atoms): 115 to 322 s each on 8 vCPUs (AMD EPYC, Intel Xeon).", "RPBE stresses of the perfect crystal, for its lattice, in the DFT code (3 atoms): 25 s on 16 vCPUs (AMD EPYC).", "RPBE single point, with a search for lower electronic states, in the DFT code, 2 runs (81 atoms): 108 to 165 s each on 8 vCPUs (AMD EPYC).", "r²SCAN single point, with a search for lower electronic states, in the DFT code, 3 runs (168 atoms): 44 to 80 s each on one H100.", "r²SCAN single point, with a search for lower electronic states, in the DFT code, 4 runs (168 atoms): 369 to 1,003 s each on 16 vCPUs (AMD EPYC, Intel Xeon, Intel Xeon Platinum 8488C).", "PBEsol single point, with a search for lower electronic states, in the DFT code (168 atoms): 342 s on 16 vCPUs (Intel Xeon 6975P-C).", "PBEsol single point, with a search for lower electronic states, in the DFT code, 2 runs (168 atoms): 26 to 46 s each on one H200.", "RPBE single point, with a search for lower electronic states, in the DFT code (168 atoms): 520 s on 16 vCPUs (AMD EPYC 9755).", "RPBE single point, with a search for lower electronic states, in the DFT code (168 atoms): 21 s on one H200.", "PBEsol single point, with a search for lower electronic states, in the DFT code (168 atoms): 27 s on one H100.", "RPBE single point, with a search for lower electronic states, in the DFT code, 2 runs (168 atoms): 27 to 36 s each on one H100."]}